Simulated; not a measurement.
{"property": "energy of a planar fault", "host": "InN", "host_structure": "wurtzite", "fault": "I1 stacking fault on (0 0 0 1)", "condition": "10×10²⁰ free electrons per cm³", "series": ["The I1 stacking fault on (0 0 0 1) in wurtzite InN, by free carriers"], "definition": "The energy is the excess over the perfect crystal, for each unit of the fault's area. The carriers have a uniform background of opposite charge in place of dopants, in the neutral crystal's lattice. The smearing weakens their binding, and a deep level can draw only on the carriers of this short cell.", "method": "r²SCAN, with plane waves and PAW, in a periodic cell of 34 atoms with no vacuum, and one fault in its 49 Å. The stacking defines the structure, so none was searched for. The atoms and the cell relaxed along the normal, keeping the threefold symmetry. The plane waves faded out smoothly about a cutoff of 510 eV, with Gaussian smearing of 0.1 eV, and energies are taken to zero width. It was relaxed on 14×14×1 (generalised) k-points, and its energy is on 29×29×2 (generalised). The DFT code's search for lower electronic states ran on each final structure, on the coarser mesh, and included magnetic ones. HSE06, PBEsol and LDA repeated it as single points on r²SCAN's structures, at 480, 480 and 480 eV. The structures were scaled by 0.998 for PBEsol and 0.988 for LDA, which brings the pure host to that functional's own volume. HSE06 took the coarser mesh, and its energies add r²SCAN's change from that to the finer one. There is no spin–orbit coupling, and no vibration or temperature. Neighbours are listed out to 2.64 Å, or to 1.22 times the nearest one's distance if that is more.", "known_errors": "Against measured intrinsic, I2 and single Shockley faults in 20 semiconductors, the median error was 10% (6 mJ/m²) in r²SCAN, 11% in HSE06, 18% in PBEsol and 29% in LDA. r²SCAN missed by a factor of 1.7 to 4.6 in ZnO, where it was low, and in GaN, InN, BeO, ZnS and ZnSe, where it was high. Other stackings' energies weren't checked. Cells half as long again moved 14 faults' energies by 1.2 mJ/m² (0.5%) on average, and at most by 9 (2.5%). The effect of strain or of carriers hasn't been checked against measurements.", "fault_energy_mJ_per_m2": {"r2SCAN": 35.2, "HSE06": 43.6, "PBEsol": 28.5, "LDA": 28.0}, "agreement": "The methods agree on the sign. They span 15.6, or 46% of their mean size.", "at_the_fault_r2SCAN": {"energy_for_each_cell_of_the_plane_meV": 23.9, "area_of_that_cell_ang2": 10.9, "on_the_coarser_mesh_mJ_per_m2": 46.2, "expansion_along_the_normal_ang": 0.017, "layers_by_cubic_or_hexagonal_stacking": "hhhhhhhhchhhhhhhh", "nearest_inequivalent_atoms": [{"element": "N", "height_ang": -4.65, "stacking": "hexagonal", "neighbours_ang": "3 In at 2.163, 1 In at 2.168", "bader_charge_e": -1.56}, {"element": "In", "height_ang": -3.95, "stacking": "hexagonal", "neighbours_ang": "4 N at 2.164", "bader_charge_e": 1.53}, {"element": "N", "height_ang": -1.79, "stacking": "hexagonal", "neighbours_ang": "4 In at 2.165", "bader_charge_e": -1.56}, {"element": "In", "height_ang": -1.09, "stacking": "cubic", "neighbours_ang": "3 N at 2.164, 1 N at 2.174", "bader_charge_e": 1.53}, {"element": "N", "height_ang": 1.09, "stacking": "cubic", "neighbours_ang": "3 In at 2.164, 1 In at 2.174", "bader_charge_e": -1.56}, {"element": "In", "height_ang": 1.78, "stacking": "hexagonal", "neighbours_ang": "3 N at 2.164, 1 N at 2.170", "bader_charge_e": 1.52}, {"element": "N", "height_ang": 3.95, "stacking": "hexagonal", "neighbours_ang": "3 In at 2.162, 1 In at 2.170", "bader_charge_e": -1.56}, {"element": "In", "height_ang": 4.64, "stacking": "hexagonal", "neighbours_ang": "3 N at 2.162, 1 N at 2.170", "bader_charge_e": 1.53}]}, "perfect_crystal_r2SCAN": {"space_group": "P6_3mc (186)", "unstrained_cell_to_which_the_indices_refer": {"a_ang": 3.548, "b_ang": 3.548, "c_ang": 5.722, "alpha": 90.0, "beta": 90.0, "gamma": 120.0}, "bulk_modulus_at_fixed_shape_and_sites_GPa": 140, "unstrained_gap_eV": 0.08, "atoms": [{"element": "N", "neighbours_ang": "3 In at 2.162, 1 In at 2.170", "bader_charge_e": -1.56}, {"element": "In", "neighbours_ang": "3 N at 2.162, 1 N at 2.170", "bader_charge_e": 1.53}]}, "structure_r2SCAN": {"space_group": "R3m (160)", "cell_ang": [[3.548, 0.0, 0.0], [1.774, 3.072, 0.0], [-1.774, 1.024, 48.655]], "atoms_ang": ["In 0.000 0.000 -0.009", "N 1.774 3.072 2.161", "In 3.548 2.048 2.852", "N 3.548 2.048 5.022", "In 1.774 3.072 5.713", "N 1.774 3.072 7.883", "In 3.548 2.048 8.574", "N 3.548 2.048 10.744", "In 1.774 3.072 11.436", "N 1.774 3.072 13.605", "In 3.548 2.048 14.297", "N 3.548 2.048 16.466", "In 1.774 3.072 17.159", "N 1.774 3.072 19.327", "In 3.548 2.048 20.022", "N 3.548 2.048 22.189", "In 1.774 3.072 22.886", "N 1.774 3.072 25.060", "In 1.774 1.024 25.758", "N 1.774 1.024 27.927", "In 1.774 3.072 28.619", "N 1.774 3.072 30.789", "In 1.774 1.024 31.480", "N 1.774 1.024 33.650", "In 1.774 3.072 34.341", "N 1.774 3.072 36.511", "In 1.774 1.024 37.202", "N 1.774 1.024 39.372", "In 1.774 3.072 40.063", "N 1.774 3.072 42.233", "In 1.774 1.024 42.924", "N 1.774 1.024 45.094", "In 1.774 3.072 45.785", "N 1.774 3.072 47.955"]}, "notes_on_the_results": {"doubts": ["In HSE06 the DFT code warned of excitonic_instability. That is a numerical caution on a cell with little or no gap, and not a finding."]}, "run_times": ["r²SCAN relaxation of the perfect crystal, in the DFT code (4 atoms): 14 s on 8 vCPUs (AMD EPYC).", "r²SCAN relaxation of a fault, with single points of it and of the perfect crystal, in the DFT code, in which at least one calculation stopped for want of memory (34 atoms): 984 s on 16 vCPUs (Intel Xeon).", "HSE06 single points on r²SCAN's structures, in the DFT code (34 atoms): 1,092 s on 32 vCPUs (AMD EPYC 9755).", "PBEsol search for the perfect crystal's volume, in the DFT code (4 atoms): 5 s on 8 vCPUs (AMD EPYC).", "PBEsol single points on r²SCAN's structures, in the DFT code (34 atoms): 421 s on 16 vCPUs (Intel Xeon 6975P-C).", "LDA search for the perfect crystal's volume, in the DFT code (4 atoms): 6 s on 8 vCPUs (AMD EPYC).", "LDA single points on r²SCAN's structures, in the DFT code (34 atoms): 395 s on 16 vCPUs (Intel Xeon 6975P-C)."]}